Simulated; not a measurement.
{"formula": "NbW3Fe8", "space_group": "P3m1", "property": "relaxed structure and formation energy", "method": {"name": "r²SCAN", "program": "dft", "known_error": "On magnetic metals in our tests, it missed measured formation enthalpies by 0.08 eV per atom and volumes by 2% on average. Its competing phases and elements may have used any of our builds. Put on one zero, their energies agreed within 0.13 meV per atom in nine of ten, but about one magnetic run in fifty ended in another state."}, "notes": ["A learned potential took the relaxation's first steps, and DFT finished it. No distortion of lower symmetry was looked for, except any that an order of spins or orbitals brings, so the crystal may be unstable against one.", "The values with spin–orbit coupling rest on a further run, with no atom moved and the spins started along c. All the others leave it out.", "The hull is built from a list of measured and predicted phases of these elements, in the same method. Most of those were relaxed by a learned potential and then loosely by DFT, which in a few left the potential's cell as it was.", "In our tests the cohesive energies of 22 transition metals missed by 0.4 eV per atom on average, and a compound carries its elements' errors in proportion.", "The states at the Fermi level are averaged over about 0.1 eV.", "A label such as W1 counts that element's sites, in the structure's order.", "The formation energy is relative to bcc Nb, bcc W and ferromagnetic bcc Fe.", "Our list of phases has no other structure of this formula, so none was compared.", "r²SCAN puts the magnetic metals Cr, Fe and Co too low in energy beside many of their compounds, so one that has been made can seem unstable, most of all where that element is among its competing phases. In our tests, the formation energies of CoSb, Co₂P, Zr₂Co, HfCo₂, FeGe, FeSi and Cr₃Si lay about 0.1 to 0.2 eV per atom above measured ones, but those of Pt's alloys with Cr or Fe (CrPt₃, FePt, FePt₃ and Fe₃Pt) lay about as far below.", "r²SCAN can give a metal moments that are too large, or that the real one lacks, and can choose the wrong order."], "structure": {"cell": {"a": 4.811, "c": 7.861}, "sites": [["Nb", "1a", 0, 0, 0], ["W", "1a", 0, 0, 0.385], ["W", "1b", "1/3", "2/3", 0.4986], ["W", "1b", "1/3", "2/3", 0.8727], ["Fe", "1c", "2/3", "1/3", 0.4385], ["Fe", "1c", "2/3", "1/3", 0.9378], ["Fe", "3d", 0.497, 0.503, 0.1904], ["Fe", "3d", 0.8359, 0.1641, 0.6872]], "relaxed_in": "r²SCAN", "before_relaxation": {"source": "a calculated one from the Alexandria database", "space_group": "P3m1", "cell": {"a": 4.701, "c": 7.818}, "sites": [["Nb", "1a", 0, 0, 0], ["W", "1a", 0, 0, 0.3672], ["W", "1b", "1/3", "2/3", 0.4997], ["W", "1b", "1/3", "2/3", 0.8564], ["Fe", "1c", "2/3", "1/3", 0.4312], ["Fe", "1c", "2/3", "1/3", 0.9324], ["Fe", "3d", 0.4957, 0.5043, 0.1836], ["Fe", "3d", 0.8367, 0.1633, 0.681]]}}, "values": {"formation_energy_eV_per_atom": 0.092, "energy_above_hull_meV_per_atom": 113, "cohesive_energy_eV_per_atom": 5.55, "band_gap_eV": 0.0, "states_at_fermi_level_per_eV_per_atom": 0.56, "unenhanced_sommerfeld_coefficient_mJ_per_K2_per_mol_of_atoms": 1.33, "density_g_per_cm3": 11.5, "volume_Å3_per_atom": 13.13, "magnetic_order": "ferromagnetic", "kind_of_order_is_decided_in_this_method": true, "net_moment_μB_per_formula_unit": 20.59, "formation_energy_with_spin_orbit_eV_per_atom": 0.098, "band_gap_with_spin_orbit_eV": 0.0, "states_at_fermi_level_with_spin_orbit_per_eV_per_atom": 0.58, "dimensions_of_bonding": 3, "is_polar": true, "nearest_neighbours_Å": {"Fe–Fe": 2.36, "W–Fe": 2.74, "Nb–Fe": 2.81}, "neighbours": {"Nb": "12 Fe (3 at 2.81, 3 at 2.82 and 6 at 2.83 Å) and 4 W (3 at 2.95 and 1 at 3.03 Å)", "W1": "12 Fe (3 at 2.74, 3 at 2.81 and 6 at 2.85 Å), 3 W at 2.92 Å and 1 Nb at 3.03 Å", "W2": "12 Fe (3 at 2.78, 3 at 2.82 and 6 at 2.83 Å) and 4 W (3 at 2.92 and 1 at 2.94 Å)", "W3": "12 Fe (6 at 2.81, 3 at 2.82 and 3 at 2.85 Å), 1 W at 2.94 Å and 3 Nb at 2.95 Å", "Fe1": "6 Fe at 2.41 Å and 6 W (3 at 2.81 and 3 at 2.82 Å) [icosahedron]", "Fe2": "6 Fe (3 at 2.42 and 3 at 2.44 Å), 3 Nb at 2.82 Å and 3 W at 2.82 Å [icosahedron]", "Fe3": "6 Fe at 2.36 to 2.45 Å, 4 W (1 at 2.78 and 3 at 2.85 Å) and 2 Nb at 2.83 Å [icosahedron]", "Fe4": "6 Fe at 2.37 to 2.44 Å, 5 W (1 at 2.74, 2 at 2.81 and 2 at 2.83 Å) and 1 Nb at 2.81 Å [icosahedron]"}, "lowest_mixture_of_other_formulas": [{"formula": "Fe", "share_of_atoms": 0.667}, {"formula": "NbW3", "space_group": "Fm-3m", "share_of_atoms": 0.333, "formation_energy_eV_per_atom": -0.062, "structure_is_by_analogy": true}], "energy_above_that_mixture_meV_per_atom": 113}, "run_times": {"relaxation_and_ground_state": ["The learned potential PET-OMat, first guess at the structure, which DFT may not use (12 atoms): 11 s on 4 vCPUs (AMD EPYC).", "r²SCAN single point, 10 runs (12 atoms): from 12 s (75 k-points, spin-polarised) to 44 s (320 k-points, spin-polarised, light settings) on 4 vCPUs (AMD EPYC), summing to 5.0 min.", "r²SCAN single point, 16 runs (spin-polarised): from 10 s (12 atoms, 384 k-points, light settings) to 76 s (24 atoms, 160 k-points, light settings) on 16 vCPUs, summing to 9.3 min.", "r²SCAN relaxation, 5 runs (spin-polarised): from 26 s (12 atoms, 288 k-points, 6 steps) to 1.9 min (24 atoms, 128 k-points, 10 steps) on 16 vCPUs (AMD EPYC), summing to 3.8 min.", "r²SCAN single point with band energies (12 atoms, 800 k-points, bands at 190 k-points, spin-polarised): 48 s on 16 vCPUs (AMD EPYC).", "r²SCAN single point with density of states (12 atoms, 144 k-points, 1,152-point k-mesh for the density of states, spin-polarised): 26 s on 16 vCPUs (AMD EPYC).", "r²SCAN+SOC single point with density of states (12 atoms, 144 k-points, 1,152-point k-mesh for the density of states): 66 s on 16 vCPUs (AMD EPYC).", "Together these used 4.5 vCPU-hours."]}}